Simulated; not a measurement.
{"formula": "C8H12Ag2FeN4O2S2", "space_group": "P2_1/c", "property": "electric field gradients and quadrupole couplings", "method": {"name": "r²SCAN+rVV10", "program": "dft", "known_error": "In our tests on 74 crystals, 83 quadrupole couplings of various elements lay typically 10% from the measured ones, and within 25% four times in five, though small ones can be far off."}, "notes": ["The gradients are for atoms at rest. Vzz is the tensor's principal value of largest size. A coupling is the size of eQVzz/h, for the isotope's tabulated quadrupole moment Q (Stone, IAEA, INDC(NDS)-0833, 2021). A site's number counts its element's sites in the structure's order.", "Our tests had no ²H, and no ¹⁴N in a molecule. Where water or a CH₃, NH₃ or NH₄ group turns, a measured coupling is an average, and can be far smaller.", "The remaining notes are on the crystal's structure and ground state.", "r²SCAN+rVV10 puts Cu's and Ag's filled d levels too high, so such a compound's gap is typically 0.6 to 1.1 eV too narrow, and can close."], "caution": "The crystal's structure or ground state is in some doubt; see the notes after the results.", "values": {"sites": {"Ag": {"Vzz_1e21_V_per_m2": -34.8, "asymmetry": 0.02}, "Fe": {"Vzz_1e21_V_per_m2": 6.41, "asymmetry": 0.18}, "C1": {"Vzz_1e21_V_per_m2": 2.5, "asymmetry": 0.24}, "C2": {"Vzz_1e21_V_per_m2": -5.17, "asymmetry": 0.03}, "C3": {"Vzz_1e21_V_per_m2": 2.41, "asymmetry": 0.21}, "C4": {"Vzz_1e21_V_per_m2": -5.21, "asymmetry": 0.04}, "O": {"Vzz_1e21_V_per_m2": 17.0, "asymmetry": 0.33, "isotope": "17O", "quadrupole_coupling_size_MHz": 10.5, "highest_NQR_line_MHz": 3.09}, "N1": {"Vzz_1e21_V_per_m2": -5.95, "asymmetry": 0.02, "Vzz_axis": "towards a neighbouring C", "isotope": "14N", "quadrupole_coupling_size_MHz": 2.94, "highest_NQR_line_MHz": 2.22}, "N2": {"Vzz_1e21_V_per_m2": -5.77, "asymmetry": 0.04, "Vzz_axis": "towards a neighbouring C", "isotope": "14N", "quadrupole_coupling_size_MHz": 2.85, "highest_NQR_line_MHz": 2.17}, "H1": {"Vzz_1e21_V_per_m2": 2.76, "asymmetry": 0.04, "isotope": "2H", "quadrupole_coupling_size_MHz": 0.19, "highest_NQR_line_MHz": 0.145}, "H2": {"Vzz_1e21_V_per_m2": 2.71, "asymmetry": 0.03, "isotope": "2H", "quadrupole_coupling_size_MHz": 0.187, "highest_NQR_line_MHz": 0.142}, "H3": {"Vzz_1e21_V_per_m2": 2.77, "asymmetry": 0.05, "isotope": "2H", "quadrupole_coupling_size_MHz": 0.192, "highest_NQR_line_MHz": 0.146}, "H4": {"Vzz_1e21_V_per_m2": 2.64, "asymmetry": 0.03, "isotope": "2H", "quadrupole_coupling_size_MHz": 0.182, "highest_NQR_line_MHz": 0.138}, "H5": {"Vzz_1e21_V_per_m2": 2.79, "asymmetry": 0.04, "isotope": "2H", "quadrupole_coupling_size_MHz": 0.193, "highest_NQR_line_MHz": 0.147}, "H6": {"Vzz_1e21_V_per_m2": 2.77, "asymmetry": 0.04, "isotope": "2H", "quadrupole_coupling_size_MHz": 0.191, "highest_NQR_line_MHz": 0.145}, "S": {"Vzz_1e21_V_per_m2": -20.7, "asymmetry": 0.45, "isotope": "33S", "quadrupole_coupling_size_MHz": 34.7, "highest_NQR_line_MHz": 17.9}}}, "structure": {"cell": {"a": 8.083, "b": 13.814, "c": 7.215, "beta": 117.41}, "sites": [["Ag", "4e", 0.4624, 0.228, 0.8435], ["Fe", "2a", 0, 0, 0], ["C", "4e", 0.0739, 0.6681, 0.0693], ["C", "4e", 0.2717, 0.1639, 0.2265], ["C", "4e", 0.3198, 0.5222, 0.1221], ["C", "4e", 0.3348, 0.6259, 0.5719], ["O", "4e", 0.0124, 0.5495, 0.7673], ["N", "4e", 0.1657, 0.102, 0.1438], ["N", "4e", 0.2078, 0.5762, 0.5364], ["H", "4e", 0.0266, 0.2194, 0.5386], ["H", "4e", 0.0092, 0.6148, 0.1265], ["H", "4e", 0.1835, 0.7073, 0.1987], ["H", "4e", 0.2346, 0.0168, 0.6786], ["H", "4e", 0.3758, 0.0259, 0.5452], ["H", "4e", 0.4331, 0.5608, 0.249], ["S", "4e", 0.1767, 0.6085, 0.9296]], "relaxed_in": "r²SCAN+rVV10", "starting_structure": "a measured one from the Crystallography Open Database"}, "ground_state": {"method": "r²SCAN+rVV10", "program": "dft", "energy_above_hull_meV_per_atom": 355, "magnetic_order": "none"}, "notes_on_the_results": {"notes": ["By Löwdin's projections, N1's p orbital along the axis of Vzz holds 1.43 electrons, and the two across it 1.20 each on average; N2's p orbital along the axis of Vzz holds 1.43 electrons, and the two across it 1.21 each on average. These counts move charge from anions to cations, so they compare only between sites with like neighbours, and to about 0.03 electron. In our tests such counts followed large changes of a gradient, but not always those of about 10%.", "The remaining notes are on the crystal's structure and ground state.", "Its volume ends 13% smaller than in the measured structure from which it began. The calculation leaves out thermal and zero-point expansion.", "An atom of Fe has a shortest bond of 1.89 Å, against 2.10 in the starting structure. So it may have ended in a lower spin state than the real crystal's, and then the structure, moments and gap aren't the real one's."]}, "run_times": {"this_property": ["r²SCAN+rVV10 single point with electric field gradients (62 atoms, 60 k-points): 37 s on 16 vCPUs (AMD EPYC).", "r²SCAN+rVV10 single point (62 atoms, 60 k-points): 48 s on 16 vCPUs (AMD EPYC).", "Together these used 23 vCPU-minutes."]}}